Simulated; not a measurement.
{"formula": "GdMoO4Br", "space_group": "P-1", "property": "Mössbauer parameters", "of": {"nucleus": "155Gd"}, "method": {"name": "r²SCAN", "program": "dft", "known_error": "In our tests its isomer shifts missed 17 measured ones by 0.02 mm/s on average, of a range of 0.7."}, "notes": ["The parameters are for atoms at rest. Velocities are for the γ ray of 86.5 keV. The coupling is eQVzz, for the ground level's tabulated quadrupole moment Q of +1270 mb (Stone, IAEA, INDC(NDS)-0833, 2021). A site's number counts its element's sites in the structure's order.", "The isomer shift is against a source in SmPd₃, from the density at the nucleus by a straight line that is fitted to the measured shifts of 17 sites. Thirteen of those sites are in closely related silicides, and none is in an oxide. In our tests on three metals, Vzz was 0.4 to 1.6 times the measured one.", "Spin–orbit coupling is left out, which can move the gradients at and beside Gd. In our tests it moved some heavy elements' by next to nothing, and Bi's in Bi₂Se₃ by over half.", "The gradients are those of the magnetic state, whose order, uneven filling of the orbitals or slight distortion can give a site a gradient or an asymmetry that the structure's symmetry forbids.", "Where the asymmetry is near 1, the signs and Vzz's axis say little.", "The remaining notes are on the crystal's structure and ground state.", "The gap in r²SCAN is typically 20 to 30% too narrow, by our tests.", "r²SCAN can choose the wrong magnetic order, or give one to a crystal that really has none."], "caution": "The crystal's structure or ground state is in some doubt; see the notes after the results.", "structure": {"cell": {"a": 6.911, "b": 7.283, "c": 11.048, "alpha": 105.4, "beta": 107.39, "gamma": 92.94}, "sites": [["Gd", "2i", 0.1099, 0.3487, 0.2323], ["Gd", "2i", 0.1474, 0.1226, 0.7316], ["Mo", "2i", 0.2314, 0.814, 0.1336], ["Mo", "2i", 0.2742, 0.5929, 0.6289], ["O", "2i", 0.1047, 0.0173, 0.1795], ["O", "2i", 0.1236, 0.6516, 0.2006], ["O", "2i", 0.1586, 0.7932, 0.7003], ["O", "2i", 0.1688, 0.7291, 0.9612], ["O", "2i", 0.1729, 0.5091, 0.4547], ["O", "2i", 0.2125, 0.4184, 0.7009], ["O", "2i", 0.4609, 0.3527, 0.3276], ["O", "2i", 0.5031, 0.1323, 0.7937], ["Br", "2i", 0.2422, 0.014, 0.482], ["Br", "2i", 0.31, 0.2869, 0.0207]], "relaxed_in": "r²SCAN", "starting_structure": "a calculated one from the Materials Project"}, "values": {"sites": {"Gd1": {"isomer_shift_mm_per_s": 0.58, "quadrupole_coupling_mm_per_s": 5.64, "Vzz_1e21_V_per_m2": 12.8, "asymmetry": 0.82, "Vzz_axis": "at 55° to its shortest bond (to O)"}, "Gd2": {"isomer_shift_mm_per_s": 0.6, "quadrupole_coupling_mm_per_s": -5.26, "Vzz_1e21_V_per_m2": -11.9, "asymmetry": 0.74, "Vzz_axis": "at 16° to its shortest bond (to O)"}}, "mean_isomer_shift_mm_per_s": 0.59}, "ground_state": {"method": "r²SCAN", "program": "dft", "energy_above_hull_meV_per_atom": 0, "magnetic_order": "ferrimagnetic", "kind_of_order_is_decided_in_this_method": false}, "notes_on_the_results": {"notes": ["No hyperfine field is given, since in our tests at Eu and Gd its contact part was 3 to 8 times the whole measured field.", "The remaining notes are on the crystal's structure and ground state.", "Learned potentials relaxed some other structures of this formula and put them higher, and DFT didn't calculate them, so one may still be lower.", "The magnetic order is undecided, since the lowest states are too close to rank with confidence. Its opposed Gd moments are equal, as in an antiferromagnet, and it counts as ferrimagnetic only because no symmetry relates their sites."]}, "run_times": {"this_property": ["r²SCAN single point with electric field gradients (28 atoms, 84 k-points, spin-polarised): 82 s on 16 vCPUs (AMD EPYC)."]}}